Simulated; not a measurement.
{"formula": "Ce2Th3PaP6", "space_group": "C2/m", "property": "band gap", "method": {"name": "HSE06, without phonons or spin–orbit coupling", "program": "dft", "known_error": "In our tests HSE06 closed several narrow gaps, of up to 0.3 eV, and an optical one of 0.75 eV. A zero can also be false where the real crystal has a lower symmetry."}, "notes": ["The run keeps the crystal's symmetry, so it could miss a gap that needs orbitals or charges to order.", "The remaining notes are on the crystal's structure and ground state.", "Few compounds of Pa have been made, so a missing competing phase is likelier than usual.", "r²SCAN leaves the 4f electron of trivalent Ce at the Fermi level, which can make an insulator a metal. A partly filled 4f shell has several states in r²SCAN, and a calculation can end in one that is up to 0.1 eV per atom above the lowest.", "DFT can miss strong correlation in the 5f bands of protactinium, so the real states at the Fermi level may be quite different.", "r²SCAN can give a metal moments that are too large, or that the real one lacks, and can choose the wrong order."], "caution": "The crystal's structure or ground state is in some doubt; see the notes after the results.", "structure": {"cell": {"a": 7.157, "b": 12.395, "c": 7.134, "beta": 109.53}, "sites": [["Ce", "4g", 0, 0.1665, 0], ["Th", "2c", 0, 0, 0.5], ["Th", "4h", 0, 0.3302, 0.5], ["Pa", "2b", 0, 0.5, 0], ["P", "4i", 0.2597, 0, 0.2477], ["P", "8j", 0.2434, 0.3383, 0.245]], "relaxed_in": "r²SCAN", "starting_structure": "a calculated one from the Alexandria database"}, "values": {"band_gap_eV": 0.0}, "ground_state": {"method": "r²SCAN", "program": "dft", "energy_above_hull_meV_per_atom": 17, "band_gap_eV": 0.0, "band_gap_with_spin_orbit_eV": 0.0, "magnetic_order": "antiferromagnetic", "kind_of_order_is_decided_in_this_method": false}, "notes_on_the_results": {"notes": ["The remaining notes are on the crystal's structure and ground state.", "The magnetic order is undecided, since the lowest states are too close to rank with confidence."]}, "run_times": {"this_property": ["HSE06 single point with band energies, 2 runs (24 atoms, 18 k-points, bands at 10 k-points, spin-polarised): 39 to 79 min each on 32 vCPUs (Intel Xeon).", "PBEsol+U single point, with its SCF unconverged (24 atoms, 4 k-points, spin-polarised): 9.8 min on 4 vCPUs (Intel Xeon).", "PBEsol+U single point, 2 runs (24 atoms, 4 k-points, spin-polarised): 42 to 98 s each on 4 vCPUs (Intel Xeon).", "PBEsol+U search for the lowest filling of the orbitals (24 atoms, 4 k-points, spin-polarised, light settings): 3.2 min on 4 vCPUs (Intel Xeon).", "Together these used 64 vCPU-hours."]}}